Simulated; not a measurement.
{"formula": "Ru2GeSb", "space_group": "Pmc2_1", "property": "Mössbauer parameters", "of": {"nucleus": "121Sb"}, "method": {"name": "r²SCAN", "program": "dft", "known_error": "In our tests its isomer shifts missed 16 measured ones by 0.5 mm/s on average, and its quadrupole couplings missed 83 measured ones of various elements, three of them Sb's, by 10% in the median."}, "notes": ["The parameters are for atoms at rest. Velocities are for the γ ray of 37.13 keV. The coupling is eQVzz, for the ground level's tabulated quadrupole moment Q of −543 mb (Stone, IAEA, INDC(NDS)-0833, 2021).", "The isomer shift is against InSb, from the density at the nucleus by a straight line that is fitted to the measured shifts of 16 sites. In our tests that line put InSb itself at +0.47 mm/s, and not at zero. How well it ranks similar crystals hasn't been tested.", "Spin–orbit coupling is left out, which can move the gradients at and beside Sb. In our tests it moved some heavy elements' by next to nothing, and Bi's in Bi₂Se₃ by over half.", "Where the asymmetry is near 1, the signs and Vzz's axis say little."], "values": {"sites": {"Sb": {"isomer_shift_mm_per_s": 2.0, "quadrupole_coupling_mm_per_s": 7.34, "Vzz_1e21_V_per_m2": -16.8, "asymmetry": 0.84, "Vzz_axis": "at 39° to its shortest bond (to Ru)"}}}, "structure": {"cell": {"a": 3.206, "b": 6.796, "c": 6.095}, "sites": [["Ru", "2a", 0, 0.0682, 0], ["Ru", "2b", 0.5, 0.4664, 0.0139], ["Ge", "2a", 0, 0.324, 0.7252], ["Sb", "2b", 0.5, 0.1889, 0.3207]], "relaxed_in": "r²SCAN", "starting_structure": "a calculated one from the Open Quantum Materials Database"}, "ground_state": {"method": "r²SCAN", "program": "dft", "energy_above_hull_meV_per_atom": 86, "magnetic_order": "none"}, "notes_on_the_results": {"notes": ["By Löwdin's projections, Sb's valence shell holds 1.47 s and 3.15 p electrons, of which the p orbital along the axis of Vzz holds 1.15 electrons, and the two across it 1.00 each on average. These counts move charge from anions to cations, so they compare only between sites with like neighbours, and to about 0.03 electron. In our tests an imbalance of under 0.2 electron followed the gradient poorly. In a few test crystals an s electron was worth about −19 mm/s of shift, and a p electron +1."]}, "run_times": {"this_property": ["r²SCAN single point with electric field gradients, 2 runs (8 atoms): 14 s (1,440 k-points) and 67 s (2,808 k-points) on 16 vCPUs.", "r²SCAN single point (8 atoms, 660 k-points): 2.5 min on 4 vCPUs (Intel Xeon).", "Together these used 32 vCPU-minutes."]}}